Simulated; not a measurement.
{"formula": "Sr2Cu2ZnO2S2", "space_group": "I4/mmm", "property": "vacancy", "of": {"defect": "Sr vacancy", "charge": 0}, "method": {"name": "r²SCAN supercell, relaxed in a fixed cell", "program": "dft", "known_error": "In 25 pure metals the vacancy's energy was 0.3 eV from the measured one on average and up to 1.1 eV off, and five vacancies other than O's in compounds with a gap were 0.2 to 1.1 eV too low; no alloy or metallic compound was checked, and of magnetic compounds only two oxides, whose O vacancies were 0.3 and 0.9 eV too high."}, "notes": ["It is in a supercell of 81 atoms that repeats every 12.0 Å.", "In the compound the chemical potential of Sr is at most its element's, and wherever it is lower, the vacancy costs less by as much.", "Only the neutral defect was calculated, though in a crystal with a gap a charged one may cost less.", "The remaining notes are on the crystal's structure and ground state.", "r²SCAN puts Cu's and Ag's filled d levels too high, so such a compound's gap is typically 0.6 to 1.1 eV too narrow, and can close."], "caution": "Some of these results are doubtful; see the notes after them.", "structure": {"cell": {"a": 3.99, "c": 17.769}, "sites": [["Sr", "4e", 0, 0, 0.4081], ["Cu", "4d", 0, 0.5, 0.25], ["Zn", "2a", 0, 0, 0], ["O", "4c", 0, 0.5, 0], ["S", "4e", 0, 0, 0.1737]], "relaxed_in": "r²SCAN", "starting_structure": "a calculated one from the Materials Project"}, "values": {"formation_energy_with_its_atom_put_in_its_element_eV": 4.92, "the_same_with_no_atom_moved_eV": 6.04, "element_as": "fcc Sr (space group Fm-3m, ferromagnetic in r²SCAN, unlike the real metal; the moments lower that metal by about 8 meV per Sr atom)", "change_of_net_moment_muB": 0.0}, "ground_state": {"method": "r²SCAN", "program": "dft", "energy_above_hull_meV_per_atom": 76, "magnetic_order": "none"}, "notes_on_the_results": {"notes": ["Relaxing moves the nearest atoms: 4 O by 0.15 Å outwards.", "The crystal's gap in r²SCAN is 1.28 eV, and the vacancy leaves 2.0 holes in the valence band or near it. Electrons or holes crowd the band of so small a cell, and an estimate of that, 0.46 eV, has been taken off the energy. Even so, the vacancy's energy can lie 0.5 eV from a lone one's.", "Many real oxides, nitrides and halides trap a hole on one or two anions beside a cation's vacancy, and a functional without exact exchange tends to spread it. So such a vacancy's empty levels may lie much deeper in the gap, and nothing here shows that it is a shallow acceptor.", "A learned potential (PET-OMat) gave DFT its first guess, and found no other low minimum by pushing the atoms around this vacancy. Three further starting structures for DFT had a new bond between two of the vacancy's anions. Those gave no clearly lower form. Also relaxed: the same site from a starting structure with bonded anions, 1.66 eV higher (its largest move is O's 2.86 Å and its shortest new contact is O–S at 1.65 Å)."]}, "run_times": {"this_property": ["The learned potential PET-OMat, relaxations of a supercell with a vacancy (80 atoms, 1 defect position): 50 s on 16 vCPUs (AMD EPYC).", "r²SCAN relaxation in a fixed cell, 5 runs (2×2×2 k-mesh): from 37 s (80 atoms, 5 steps) to 2.4 min (80 atoms, 13 steps) on 16 vCPUs (Intel Xeon), summing to 5.7 min.", "r²SCAN single point, 9 runs (80 atoms): from 29 s to 94 s (both of those: 2×2×2 k-mesh, spin-polarised) on 16 vCPUs, summing to 7.8 min.", "r²SCAN single point, 3 runs: from 6 s (9 atoms, 72 k-points) to 71 s (80 atoms, 2×2×2 k-mesh) on 4 vCPUs (Intel Xeon), summing to 85 s.", "Together these used 3.9 vCPU-hours.", "Its runs, timed or not, include those on the perfect crystal, but not any shared ones behind its element's energy."]}}